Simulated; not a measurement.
{"series": "Competing phases: rutile TiO₂ with n times 1 Sc for Ti and 1 P for Ti, in the lowest arrangement found, stress-free", "what_changes": "the share", "about": "These values are gathered from the members' own records, and the series may have further members that aren't given here. A pair of members is compared in the methods that have both. The methods disagree on it if two put it in opposite orders, each by more than any stated margin, and it's otherwise too close to tell if one is within that margin. Signs are counted likewise. A percentage is null where the mean size is within the margin. Agreement between methods doesn't show that they're right.", "quantities": [{"quantity": "the anatase phase's energy over the rutile one's, in meV per formula unit", "methods_and_checks": [{"for": ["n = 0"], "about": "DFT in VASP at 0 K, in small ordered cells, from structures that the learned potential PET-MAD proposed. Each functional has its own relaxations, but for HSE06, which is on the r²SCAN+rVV10 structures. Of the checks against measurements that bear on such cells, r²SCAN+rVV10 passed none and missed 1, as the members' records say. Every method here puts undoped anatase, brookite and α-PbO₂-type TiO₂ below rutile, though all three are measured to lie above it."}, {"for": ["n = 1 in 16 formula units, Ti₁₄ScPO₃₂", "n = 1 in 8 formula units, Ti₆ScPO₁₆"], "about": "DFT in VASP at 0 K, in small ordered cells, from structures that the learned potential PET-MAD proposed. Each functional has its own relaxations, but for HSE06, which is on the r²SCAN+rVV10 structures. Of the checks against measurements that bear on such cells, r²SCAN+rVV10 passed none and missed 1, as the members' records say. A doped cell is one arrangement in one shape of cell, either of which can decide the sign of a change. Every method here puts undoped anatase, brookite and α-PbO₂-type TiO₂ below rutile, though all three are measured to lie above it."}], "members": [{"member": "n = 0", "r²SCAN+rVV10": -4.3, "PBEsol": -62.8, "LDA": -34.6, "HSE06": -91.3}, {"member": "n = 1 in 16 formula units, Ti₁₄ScPO₃₂", "note": "The anatase cell ends in another form in the LDA than in r²SCAN+rVV10 and PBEsol, so their values are for different structures, in which some distances differ by about 2.2 Å or more, even at one volume.", "r²SCAN+rVV10": -15.4, "PBEsol": -59.8, "LDA": -18.2, "HSE06": -108.5}, {"member": "n = 1 in 8 formula units, Ti₆ScPO₁₆", "r²SCAN+rVV10": -34.8, "PBEsol": -77.0, "LDA": -49.8, "HSE06": -111.6}], "agreement": {"margin": 1.5, "all methods": {"on_each_member's_sign": {"agree": 3, "disagree": 0}, "on_each_pair's_order": {"agree": 2, "disagree": 1}}, "PBEsol against r²SCAN+rVV10": {"on_each_member's_sign": {"agree": 3, "disagree": 0}, "on_each_pair's_order": {"agree": 2, "disagree": 1}, "mean_difference": -48.4, "mean_absolute_difference_as_percent_of_the_mean_size": 266.2, "mean_absolute_difference_in_changes_between_members_as_percent_of_their_mean_size": 53.4}, "LDA against r²SCAN+rVV10": {"on_each_member's_sign": {"agree": 3, "disagree": 0}, "on_each_pair's_order": {"agree": 2, "disagree": 1}, "mean_difference": -16.0, "mean_absolute_difference_as_percent_of_the_mean_size": 88.3, "mean_absolute_difference_in_changes_between_members_as_percent_of_their_mean_size": 90.2}, "HSE06 against r²SCAN+rVV10": {"on_each_member's_sign": {"agree": 3, "disagree": 0}, "on_each_pair's_order": {"agree": 3, "disagree": 0}, "mean_difference": -85.6, "mean_absolute_difference_as_percent_of_the_mean_size": 471.4, "mean_absolute_difference_in_changes_between_members_as_percent_of_their_mean_size": 53.4}}}, {"quantity": "the α-PbO₂-type phase's energy over the rutile one's, in meV per formula unit", "methods_and_checks": [{"for": ["n = 0"], "about": "DFT in VASP at 0 K, in small ordered cells, from structures that the learned potential PET-MAD proposed. Each functional has its own relaxations, but for HSE06, which is on the r²SCAN+rVV10 structures. Of the checks against measurements that bear on such cells, r²SCAN+rVV10 passed none and missed 1, as the members' records say. Every method here puts undoped anatase, brookite and α-PbO₂-type TiO₂ below rutile, though all three are measured to lie above it."}, {"for": ["n = 1 in 16 formula units, Ti₁₄ScPO₃₂", "n = 1 in 8 formula units, Ti₆ScPO₁₆"], "about": "DFT in VASP at 0 K, in small ordered cells, from structures that the learned potential PET-MAD proposed. Each functional has its own relaxations, but for HSE06, which is on the r²SCAN+rVV10 structures. Of the checks against measurements that bear on such cells, r²SCAN+rVV10 passed none and missed 1, as the members' records say. A doped cell is one arrangement in one shape of cell, either of which can decide the sign of a change. Every method here puts undoped anatase, brookite and α-PbO₂-type TiO₂ below rutile, though all three are measured to lie above it."}], "members": [{"member": "n = 0", "r²SCAN+rVV10": -26.6, "PBEsol": -22.4, "LDA": -28.5, "HSE06": -6.2}, {"member": "n = 1 in 16 formula units, Ti₁₄ScPO₃₂", "r²SCAN+rVV10": -42.5, "PBEsol": -23.5, "LDA": -17.5, "HSE06": -29.7}, {"member": "n = 1 in 8 formula units, Ti₆ScPO₁₆", "note": "The α-PbO₂-type cell is partly rebuilt, since its framework has 1 bond that the ideal phase lacks.", "r²SCAN+rVV10": -79.0, "PBEsol": -45.8, "LDA": -45.5, "HSE06": -56.1}], "agreement": {"margin": 1.5, "all methods": {"on_each_member's_sign": {"agree": 3, "disagree": 0}, "on_each_pair's_order": {"agree": 2, "disagree": 1}}, "PBEsol against r²SCAN+rVV10": {"on_each_member's_sign": {"agree": 3, "disagree": 0}, "on_each_pair's_order": {"agree": 2, "disagree": 0, "too_close_to_tell": 1}, "mean_difference": 18.8, "mean_absolute_difference_as_percent_of_the_mean_size": 38.1, "mean_absolute_difference_in_changes_between_members_as_percent_of_their_mean_size": 55.3}, "LDA against r²SCAN+rVV10": {"on_each_member's_sign": {"agree": 3, "disagree": 0}, "on_each_pair's_order": {"agree": 2, "disagree": 1}, "mean_difference": 18.9, "mean_absolute_difference_as_percent_of_the_mean_size": 40.8, "mean_absolute_difference_in_changes_between_members_as_percent_of_their_mean_size": 67.6}, "HSE06 against r²SCAN+rVV10": {"on_each_member's_sign": {"agree": 3, "disagree": 0}, "on_each_pair's_order": {"agree": 3, "disagree": 0}, "mean_difference": 18.7, "mean_absolute_difference_as_percent_of_the_mean_size": 37.9, "mean_absolute_difference_in_changes_between_members_as_percent_of_their_mean_size": 19.3}}}]}